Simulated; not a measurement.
{"material": "A stack of MoS₂, WS₂ and WS₂, from the bottom, stacked as AbA BcB AbA", "series": ["A stack of MoS₂, WS₂ and WS₂, from the bottom: the stacking changes"], "method": "Plane-wave PAW DFT in VASP, with static nuclei and a dipole correction, for a free-standing stack. It's relaxed in r²SCAN+rVV10 at 380 eV and 12×12 k-points, and again in each of rev-vdW-DF2, optB86b-vdW and LDA, on that method's own lattice. The layers are strained to one lattice, at which their tensions cancel, so there is no moiré. HSE06-D3(BJ) gives single points on the r²SCAN+rVV10 structures, at 350 eV and 9×9 k-points. Levels are generalised Kohn–Sham ones, on the mesh and the lines of symmetry, or for HSE06 on its mesh and at the main method's edges and valleys. Spin–orbit coupling is left out unless it's named, and starts with spin were tried in r²SCAN+rVV10. Each layer's type of structure is assumed, and it may never have been made in that form. The stacking is chosen, and keeps its threefold symmetry. It needn't be the lowest. The FFT grids are set by hand, so that compared runs share them, and VASP warns wherever one is under its accurate size.", "definitions": "A stacking's letters are its planes' sites from the bottom, with capitals for the anions and a space between layers. Two layers are parallel if the sites run the same way from the first plane of each to its second. The binding energy is against the layers alone on the same lattice, per area of one interface, and a spacing is between the facing planes of atoms. The potential's step is the electrostatic potential in the vacuum above less that below, and so is positive where the dipole points up. An electron's vacuum level is that much higher below than above. The polarisation is the dipole per area, which is ε₀ times the step. The moved electrons are those that cross the middle of a gap as the layers are put together.", "known_errors": ["Against measurements, r²SCAN+rVV10's mean absolute error, as a share of their mean, is 16% for the steps of BN's and four dichalcogenides' parallel stacks of 2 to 6 layers (chiefly Wang et al., arXiv:2108.07659, and Cao et al., arXiv:2407.20303; 14 values, mostly too low; 18% in changes between like cases, with 13 of 16 the right way; mark met); 0.3% for hexagonal layers' lattice constants, against their bulk crystals' (11 values, mostly too high; 2.2% in changes between like cases, with 53 of 53 the right way; mark met); 1.6% for the distances between layers' middles, against their bulk crystals' (13 values, mostly too high; 3.4% in changes between like cases, with 67 of 67 the right way; mark met). The marks are our own, and were set beforehand.", "r²SCAN+rVV10's steps are 10% off measured ones in bilayers and 20% in thicker stacks, for BN and dichalcogenides. It puts MoS₂'s above those of WS₂, MoSe₂ and WSe₂, where the one study of all four puts it lowest.", "The LDA has no long-range dispersion. Its binding energies in an early sample of bilayers differ from r²SCAN+rVV10's by 34% (144 cases, mostly below, and 50% at worst).", "Band edges and gaps weren't checked against measurements. These methods' gaps, HSE06's included, are usually under a free layer's quasiparticle gap."], "layers": [{"layer": "MoS₂", "structure": "trigonal prismatic (H)", "r²SCAN+rVV10": {"own_lattice_constant_A": 3.171, "strain_percent": 0.05, "size_of_its_own_step_V": 0.0}}, {"layer": "WS₂", "structure": "trigonal prismatic (H)", "r²SCAN+rVV10": {"own_lattice_constant_A": 3.173, "strain_percent": -0.02, "size_of_its_own_step_V": 0.0}}], "each_layer_against_the_one_below": ["parallel", "parallel"], "lattice_constant_A": {"r²SCAN+rVV10": 3.173, "rev-vdW-DF2": 3.168, "optB86b-vdW": 3.166, "LDA": 3.127}, "binding_energy_meV_per_A2": {"r²SCAN+rVV10": 21.93, "LDA": 12.19}, "spacings_from_the_bottom_A": {"r²SCAN+rVV10": [3.12, 3.132], "rev-vdW-DF2": [3.036, 3.049], "optB86b-vdW": [3.056, 3.069], "LDA": [2.918, 2.938]}, "potential's_step_mV": {"r²SCAN+rVV10": 31.2, "rev-vdW-DF2": 35.6, "optB86b-vdW": 34.4, "LDA": 39.6, "HSE06-D3(BJ)": 23.0}, "methods_agree_on_its_sign": "yes", "polarisation_pC_per_m": {"r²SCAN+rVV10": 0.276, "rev-vdW-DF2": 0.315, "optB86b-vdW": 0.305, "LDA": 0.351, "HSE06-D3(BJ)": 0.204}, "electrons_moved_up_across_each_gap_1e12_per_cm2": {"r²SCAN+rVV10": [0.7, -1.61]}, "gap_eV": {"r²SCAN+rVV10": 1.028, "rev-vdW-DF2": 1.01, "rev-vdW-DF2 with spin–orbit coupling": 0.998, "optB86b-vdW": 1.039, "LDA": 1.001, "HSE06": 1.402}, "valence_and_conduction_edges_against_the_vacuum_above_eV": {"r²SCAN+rVV10": [-5.387, -4.359], "rev-vdW-DF2": [-5.406, -4.396], "rev-vdW-DF2 with spin–orbit coupling": [-5.4, -4.402], "optB86b-vdW": [-5.382, -4.343], "LDA": [-5.314, -4.313], "HSE06": [-5.602, -4.2]}, "their_places": {"r²SCAN+rVV10": ["Γ, with 14%, 62% and 24% on the layers from the bottom", "K, with 100%, 0% and 0% on the layers from the bottom"], "rev-vdW-DF2 with spin–orbit coupling": ["Γ, with 15%, 63% and 22% on the layers from the bottom", "K, with 100%, 0% and 0% on the layers from the bottom"], "HSE06": ["Γ, with 13%, 62% and 25% on the layers from the bottom", "K, with 100%, 0% and 0% on the layers from the bottom"]}, "r²SCAN+rVV10_structure": {"cell_A": [[2.7476, -1.5863, 0.0], [2.7476, 1.5863, 0.0], [0.0, 0.0, 30.0]], "fractional_positions": {"S": "0.0000 0.0000 0.2396; 0.0000 0.0000 0.3435; 0.3333 0.3333 0.4475; 0.3333 0.3333 0.5518; 0.0000 0.0000 0.6562; 0.0000 0.0000 0.7605", "Mo": "0.3333 0.3333 0.2915", "W": "0.6667 0.6667 0.4996; 0.3333 0.3333 0.7084"}}, "run_times": ["r²SCAN+rVV10 relaxation in VASP, 8 runs (3 atoms): 62 to 117 s each on 8 vCPUs (AMD EPYC, Intel Xeon).", "r²SCAN+rVV10 relaxation in VASP, 5 runs (3 to 9 atoms): 91 to 626 s each on 16 vCPUs (AMD EPYC).", "r²SCAN+rVV10 single point and bands in VASP (9 atoms): 380 s on 16 vCPUs (AMD EPYC).", "rev-vdW-DF2 relaxation in VASP, 11 runs (3 to 9 atoms): 29 to 196 s each on 8 vCPUs (AMD EPYC, Intel Xeon).", "rev-vdW-DF2 single point and bands in VASP (9 atoms): 218 s on 16 vCPUs (AMD EPYC).", "rev-vdW-DF2 single point and bands with spin–orbit coupling in VASP (9 atoms): 702 s on 32 vCPUs (AMD EPYC).", "optB86b-vdW relaxation in VASP, 11 runs (3 to 9 atoms): 37 to 240 s each on 8 vCPUs (AMD EPYC, Intel Xeon).", "optB86b-vdW single point and bands in VASP (9 atoms): 144 s on 16 vCPUs (AMD EPYC).", "LDA relaxation in VASP, 11 runs (3 to 9 atoms): 23 to 164 s each on 8 vCPUs (AMD EPYC, Intel Xeon).", "LDA single point and bands in VASP (9 atoms): 161 s on 16 vCPUs (Intel Xeon).", "r²SCAN+rVV10 single points with spin in VASP (9 atoms): 556 s on 16 vCPUs (AMD EPYC).", "r²SCAN+rVV10 single points of the layers, together and alone, in VASP (9 atoms): 287 s on 16 vCPUs (AMD EPYC).", "HSE06-D3(BJ) single point in VASP (9 atoms): 4,142 s on 32 vCPUs (AMD EPYC)."]}